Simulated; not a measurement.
{"formula": "InN", "space_group": "F-43m", "property": "Seebeck coefficient against doping and temperature", "of": {"carriers": "holes"}, "method": {"name": "Boltzmann equation at a constant relaxation time, on HSE06's bands with spin–orbit coupling, as our own script fitted them to its levels and r²SCAN's", "program": "The DFT code and BoltzTraP2 26.3.1", "known_error": "In our tests on five undoped semimetals at 300 K, it had the wrong sign in two, and missed the measured coefficients by 8 to 79 μV/K, while it gave another, Fe₂VAl, a false gap of about 1 eV. In later tests with the DFT code on ScAs and WSi₂, whose bands overlap by over 1 eV, it had the right signs, and missed their small coefficients by up to 7 μV/K. In our tests on 16 doped crystals with gaps under 1 eV in r²SCAN, it missed 66 measured coefficients by 20 μV/K in the median, and nine in ten by under 70."}, "notes": ["BoltzTraP2 interpolated the bands from 139 k-points that symmetry leaves distinct, and misses further points near the edges by about 2 meV.", "The undoped values hang on the gap, and the coefficient above all on the assumption that electrons and holes have the same relaxation time. At 300 K they hold only for a perfect crystal, since a real one's defects can outnumber so few carriers. At 300 K the coefficient can be tens of μV/K off, since the sums count no state over 18 kT from the Fermi level.", "Each mass is that of one parabolic band with as many holes and the same conductivity or Seebeck coefficient. Those are of the holes alone, and count the undoped crystal's own among them.", "While one sign of carrier conducts, the coefficient depends on how the relaxation time changes with energy, and not on its length. The second set of values has scattering in proportion to the density of states, which in doped crystals missed measurements by more, nearly always falling short, and sometimes had the wrong sign.", "Doping only moves the Fermi level in the static crystal's bands, which is crude at 10²¹ per cm³. Phonon drag and polarons are left out, and whether the crystal can be so doped or so heated isn't calculated."], "caution": "Some of these results are doubtful; see the notes after them.", "structure": {"cell": {"a": 4.999}, "sites": [["In", "4a", 0, 0, 0], ["N", "4c", 0.25, 0.25, 0.25]], "relaxed_in": "r²SCAN", "starting_structure": "a calculated one from the Open Quantum Materials Database"}, "values": {"net_doping_per_cm3": [1e+18, 1e+19, 1e+20, 1e+21], "seebeck_coefficient_microvolt_per_K": {"300 K": [609, 411, 221, 72], "600 K": [390, 498, 307, 131], "900 K": [-138, 361, 357, 175]}, "seebeck_coefficient_with_scattering_by_density_of_states_microvolt_per_K": {"300 K": [547, 354, 174, 48], "600 K": [-445, -90, 249, 94], "900 K": [-206, -318, -16, 128]}, "conductivity_over_relaxation_time_1e18_per_ohm_m_s": {"300 K": [0.031, 0.31, 3.1, 29], "600 K": [0.041, 0.3, 3.0, 29], "900 K": [0.39, 0.37, 2.9, 29]}, "undoped_seebeck_coefficient_microvolt_per_K": {"300 K": -641, "600 K": -286, "900 K": -178}, "undoped_seebeck_coefficient_with_scattering_by_density_of_states_microvolt_per_K": {"300 K": -698, "600 K": -302, "900 K": -181}, "undoped_conductivity_over_relaxation_time_1e18_per_ohm_m_s": {"300 K": 0.00026, "600 K": 0.068, "900 K": 0.49}, "undoped_carriers_of_each_sign_per_cm3": {"300 K": 500000000000000.0, "600 K": 1.6e+17, "900 K": 1.4e+18}, "fermi_level_below_the_valence_band_top_eV": {"300 K": [-0.12, -0.06, 0.01, 0.14], "600 K": [-0.29, -0.17, -0.04, 0.13], "900 K": [-0.43, -0.3, -0.12, 0.1]}, "conductivity_mass_in_electron_masses": {"300 K": [0.91, 0.91, 0.92, 0.96], "600 K": [0.94, 0.94, 0.94, 0.97], "900 K": [0.96, 0.96, 0.96, 0.98]}, "seebeck_mass_in_electron_masses": {"300 K": [2.4, 2.5, 2.5, 2.5], "600 K": [2.5, 2.5, 2.5, 2.5], "900 K": [2.5, 2.5, 2.5, 2.6]}, "highest_power_factor_over_relaxation_time_1e10_W_per_m_K2_s": {"300 K": 18, "600 K": 50, "900 K": 88}, "doping_at_that_power_factor_per_cm3": {"300 K": 3e+20, "600 K": 1e+21, "900 K": 1e+21}, "seebeck_coefficient_at_that_power_factor_microvolt_per_K": {"300 K": 134, "600 K": 131, "900 K": 175}, "gap_of_these_bands_eV": 0.48}, "ground_state": {"method": "r²SCAN", "program": "dft", "energy_above_hull_meV_per_atom": 13, "magnetic_order": "none"}, "notes_on_the_results": {"notes": ["The bands are r²SCAN's, corrected by a fit to HSE06's own levels at 84 k-points. Near the edges the fit misses a point that is left out of it by about 7 meV, on average.", "The bands have a gap of 0.48 eV, against next to no gap or overlap in r²SCAN with spin–orbit coupling.", "Within 0.3 eV of their top, the valence bands have maxima at Γ (one valley, shared by 2 bands) and at Γ (one valley, 0.02 eV lower).", "If the real crystal has a gap, even HSE06 may leave it too narrow or closed, since the structure was relaxed without one, which can move the bonds that set it.", "The undoped crystal's own electrons and holes change the coefficient by 10 μV/K or more up to 10¹⁸ per cm³ at 600 K and up to 10¹⁹ at 900 K, and the second set's often at heavier doping and lower temperature too. Those values, of which some even have their sign reversed, hang on the gap, and on giving electrons and holes the same relaxation time.", "The highest power factor is sought among the dopings of 10¹⁷ to 10²¹ per cm³ that give the coefficient the carriers' own sign, and leave the Fermi level within 0.5 eV of the gap. At 600 and 900 K it is still rising at one of those limits.", "The remaining notes are on the crystal's structure and ground state.", "The crystal lies 13 meV per atom above another structure of this formula, a measured one (COD 1010169) in space group P6_3mc.", "The ground state's bands, in r²SCAN, touch or overlap only slightly, and that functional can close a real gap."]}, "run_times": {"this_property": ["r²SCAN+SOC single point with band energies, 6 runs (2 atoms, 12×12×12 k-mesh): from 7 s (bands at 56 k-points) to 8 s (bands at 3 k-points) on 4 vCPUs (AMD EPYC), summing to 45 s.", "Gaussian-process model of a hybrid's correction to the bands, 4 runs: 1 to 2 s each on 4 vCPUs (AMD EPYC), summing to 6 s.", "HSE06+SOC single point with band energies, 3 runs (2 atoms, 6×6×6 k-mesh, light settings): from 17 s (bands at 20 k-points) to 19 s (bands at 28 k-points) on 16 vCPUs (AMD EPYC), summing to 54 s.", "BoltzTraP2, band interpolation and Boltzmann transport (2 atoms, 8 bands, 139 irreducible k-points): 26 s on 4 vCPUs (AMD EPYC).", "BoltzTraP2, band interpolation and search for valleys (2 atoms, 8 bands, 139 irreducible k-points): 36 s on 4 vCPUs (AMD EPYC).", "Together these used 22 vCPU-minutes."]}}